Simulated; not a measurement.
{"formula": "HfZrNiIr", "space_group": "F-43m", "property": "Mössbauer parameters", "of": {"nucleus": "193Ir"}, "method": {"name": "r²SCAN", "program": "dft", "known_error": "In our tests its isomer shifts missed 7 measured ones by 0.12 mm/s on average, of a range of 2.5, but none was in an alloy."}, "notes": ["The parameters are for atoms at rest. They are calculated with harder PAW data than usual. Velocities are for the γ ray of 73 keV.", "The isomer shift is against Ir metal, from the density at the nucleus by a straight line that is fitted to the measured shifts of 7 sites. So few sites make the known error itself unsure, and five of them are complex ions, which we calculated in salts of our own choice.", "The values leave out spin–orbit coupling."], "structure": {"cell": {"a": 6.471}, "sites": [["Hf", "4a", 0, 0, 0], ["Zr", "4b", 0.5, 0.5, 0.5], ["Ni", "4c", 0.25, 0.25, 0.25], ["Ir", "4d", 0.75, 0.75, 0.75]], "relaxed_in": "r²SCAN", "starting_structure": "a calculated one from the Alexandria database"}, "values": {"sites": {"Ir": {"isomer_shift_mm_per_s": 2.3, "quadrupole_splitting_mm_per_s": 0}}}, "ground_state": {"method": "r²SCAN", "program": "dft", "energy_above_hull_meV_per_atom": 82, "magnetic_order": "none"}, "notes_on_the_results": {"notes": ["By Löwdin's projections, Ir's d orbitals hold 7.97 electrons. These counts move charge from anions to cations, so they compare only between sites with like neighbours, and to about 0.03 electron."]}, "run_times": {"this_property": ["r²SCAN single point with electric field gradients, 2 runs (4 atoms, 800 eV cutoff): 68 s (18×18×18 k-mesh) and 2.4 min (25×25×25 k-mesh) on 4 vCPUs (AMD EPYC).", "r²SCAN single point (4 atoms, 15×15×15 k-mesh): 18 s on 4 vCPUs (Intel Xeon).", "Together these used 15 vCPU-minutes."]}}